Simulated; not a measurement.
{"material": "amorphous Sn₁₅Ge₁₂Se₇₃", "nominal_atomic_percent": {"Ge": 12.0, "Se": 73.0, "Sn": 15.0}, "how_its_cells_were_made": "A learned potential (a NEP) cooled 6 melts of about 100 atoms (starting temperature 1200 K) at 0.7 K/ps, under 0.3 GPa, and another, PET-MAD, annealed them. VASP, in r²SCAN+rVV10 without spin, then relaxed each glass's atoms and volume at 0 K. The melts were cooled under a load, which was chosen to bring six trial glasses near their measured densities. So fast a quench leaves more disorder than a real glass has, and the composition may really crystallise or unmix.", "cell": "Number 5 of 6. One cell's values scatter about the glass's.", "atoms_in_the_cell": {"Ge": 12, "Se": 73, "Sn": 15}, "structure": {"method": "A learned potential's quench, last relaxed in r²SCAN+rVV10 by our DFT code.", "cubic_cell_side_angstrom": 14.501, "positions_angstrom": {"Ge": [[8.99, 5.87, 5.95], [8.84, 12.5, 2.63], [4.01, 1.48, 5.4], [7.3, 9.62, 12.8], [12.76, 1.85, 6.56], [8.06, 0.68, 12.03], [2.14, 12.94, 12.62], [13.61, 7.12, 12.46], [14.19, 12.63, 0.54], [6.74, 10.31, 8.99], [4.44, 9.85, 6.02], [13.87, 11.28, 6.23]], "Se": [[3.92, 3.71, 13.73], [1.31, 8.69, 9.11], [9.69, 9.68, 12.79], [6.64, 13.87, 13.47], [4.51, 10.85, 8.23], [13.73, 9.05, 5.34], [11.47, 14.46, 5.8], [12.22, 6.42, 14.19], [10.15, 11.43, 4.34], [8.6, 10.37, 1.47], [10.05, 14.35, 1.79], [8.21, 4.11, 2.13], [0.21, 0.84, 7.49], [2.73, 2.15, 10.18], [6.76, 12.89, 3.68], [13.5, 9.17, 1.57], [11.92, 11.03, 7.58], [9.2, 2.36, 13.23], [12.41, 11.23, 1.3], [13.88, 9.61, 10.2], [7.15, 6.38, 14.44], [13.59, 2.7, 12.87], [9.01, 7.11, 3.96], [9.2, 5.83, 11.55], [12.49, 6.82, 10.37], [6.7, 5.48, 6.34], [1.23, 11.71, 7.58], [1.05, 5.7, 4.03], [1.43, 3.44, 1.3], [13.7, 3.17, 4.83], [0.45, 9.69, 3.44], [2.85, 12.54, 10.46], [2.91, 11.14, 13.96], [4.35, 5.08, 3.14], [3.64, 11.36, 4.42], [4.07, 6.08, 9.53], [6.45, 7.41, 12.4], [3.94, 14.39, 7.12], [9.46, 13.32, 11.49], [5.86, 3.52, 12.39], [6.56, 9.08, 5.28], [9.92, 9.84, 10.46], [6.33, 11.14, 11.21], [14.15, 12.9, 4.55], [8.16, 11.87, 7.91], [14.1, 9.46, 12.52], [13.99, 6.27, 2.37], [13.89, 0.17, 1.61], [0.11, 4.85, 8.36], [2.54, 0.62, 3.8], [11.95, 1.79, 10.07], [11.28, 4.87, 10.93], [6.27, 1.66, 4.62], [3.38, 3.64, 6.22], [4.05, 8.84, 2.08], [9.78, 3.65, 5.5], [6.87, 3.01, 8.78], [6.02, 0.7, 0.8], [6.52, 10.47, 0.38], [3.16, 7.89, 6.26], [11.47, 3.07, 8.15], [9.51, 0.27, 7.07], [7.18, 0.89, 9.77], [6.75, 7.96, 8.88], [10.49, 6.86, 7.53], [1.21, 5.97, 12.46], [11.59, 3.02, 1.55], [1.82, 11.93, 1.38], [14.25, 12.92, 12.69], [2.93, 0.48, 13.49], [3.14, 7.58, 0.3], [11.36, 6.77, 3.44], [12.51, 12.53, 9.27]], "Sn": [[4.75, 3.67, 10.11], [7.83, 11.3, 5.4], [4.78, 5.65, 0.67], [1.67, 2.87, 7.97], [10.57, 14.24, 9.37], [2.47, 7.79, 3.8], [2.13, 13.21, 5.58], [9.16, 7.5, 9.63], [11.59, 4.24, 3.78], [13.58, 4.28, 0.47], [6.52, 4.12, 4.1], [0.75, 1.46, 14.34], [3.43, 9.94, 10.76], [8.34, 1.71, 1.09], [1.56, 6.19, 9.93]]}}, "density": {"method": "The volume that VASP's r²SCAN+rVV10 gave after the learned potential's quench.", "known_error": "It was about 4% under the measured density in 32 chalcogenide glasses and films.", "g_per_cm3": 4.58}, "thermal_conductivity": {"method": "Calculated by the harmonic theory of Allen and Feldman, in r²SCAN+rVV10 without spin, by our plane-wave PAW DFT code. That relaxed the cell's atoms again at its volume, to 0.003 eV/Å, and found its force constants by perturbation theory, at 300 eV and Γ. They were interpolated to 4×4×4 wavevectors, with the long-ranged forces of the Born charges. A mode's diffusivity sums its couplings to the others by the heat flux, and we gave that sum's delta function a Gaussian's standard deviation of 0.37 meV, which is four spacings of the lower half of the modes. The modes have Bose–Einstein statistics, and the structure is frozen at every temperature. Anharmonicity, the long free paths of sound waves, any electrons' heat and a film's interfaces are left out.", "known_error": "It usually reads low, and it failed its check on changes. For about 35 chalcogenide glasses and films at room temperature, it gave a median of about 0.75 of the measured value, and 0.6 to 1.15 for eight in ten. Most bulk selenides read about 0.7, as did Ge₂Sb₂Te₅, the best-measured film, while one laboratory's films and two Te-rich glasses mostly read high. It followed the changes among bulk Ge–Ga–Se glasses, but among like tellurides it did worse than assuming none. Other temperatures are unchecked, and many such glasses soften or crystallise below 600 K.", "at_300_k_w_per_m_k": 0.141, "along_x_y_and_z_at_300_k_w_per_m_k": [0.115, 0.15, 0.159], "by_temperature_w_per_m_k": {"100 K": 0.128, "150 K": 0.135, "200 K": 0.139, "250 K": 0.14, "300 K": 0.141, "400 K": 0.142, "500 K": 0.142, "600 K": 0.143}}, "dielectric_response": {"method": "Perturbation theory in r²SCAN+rVV10 by our DFT code, on one shifted k-point, with the ions' part from the harmonic modes at Γ. One soft mode can dominate that part in a cell.", "known_error": "These weren't checked against measurements, and defect levels in a quenched cell's gap can inflate them. In 99 chalcogenide cells the electronic constant was a median 6% above that of a method in VASP, and the static one 9%.", "electronic_dielectric_constant": 7.54, "static_dielectric_constant": 11.8, "mean_born_charges_e": {"Ge": 2.52, "Se": -1.04, "Sn": 3.06}}, "run_times": ["r²SCAN+rVV10 relaxation, perturbation theory with a field and Allen–Feldman sums in our DFT code (100 atoms): 1,017 s on 16 vCPUs (AMD EPYC)."]}